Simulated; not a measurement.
{"formula": "K2NiTe2", "space_group": "Immm", "property": "refractive index and optical absorption", "method": {"name": "r²SCAN+rVV10 by independent particles, moved to HSE06's gap, without excitons, local fields, phonons or spin–orbit coupling", "program": "dft"}, "notes": ["The onsets share the error of HSE06's gap. In our tests on eight compounds of Cr, Fe, Co or Ni without moments, HSE06's gap was always wider than the measured one, by 0.5 to 2.3 eV, about as much as it lay above plain r²SCAN's.", "Coordinates of k are in the reciprocal axes of the conventional cell.", "The remaining notes are on the crystal's structure and ground state.", "Without spin–orbit coupling, a narrow gap in r²SCAN+rVV10 of a compound of Sb, Te, Hg or Tl can be too wide as well as too narrow."], "caution": "Some of these results are doubtful; see the notes after them.", "structure": {"cell": {"a": 3.821, "b": 7.837, "c": 10.192}, "sites": [["K", "4i", 0, 0, 0.3013], ["Ni", "2b", 0, 0.5, 0.5], ["Te", "4g", 0, 0.2124, 0]], "relaxed_in": "r²SCAN+rVV10", "starting_structure": "a calculated one, made by putting other elements into a structure from the Materials Project or the Crystallography Open Database and relaxing it with the learned potential PET-OMat"}, "values": {"refractive_index_at_long_wavelengths": 2.42, "electronic_permittivity": 5.88, "refractive_index_at_589_nm": 2.71, "refractive_index_at_589_nm_by_polarisation": {"along a": 3.24, "along b": 2.67, "along c": 2.12}, "birefringence_at_long_wavelengths": 0.74, "birefringence_at_589_nm": 1.116, "abbe_number": null, "onset_of_direct_absorption_at_1_per_μm_eV": 2.71, "onset_above_band_gap_eV": 1.43, "onset_of_direct_absorption_at_10_per_μm_eV": 2.93, "direct_absorption_at_589_nm_per_μm": 0, "efficiency_of_an_ideal_solar_cell_0.5_μm_thick_by_direct_absorption_percent": 4.5}, "ground_state": {"method": "r²SCAN+rVV10", "program": "dft", "energy_above_hull_meV_per_atom": 36, "magnetic_order": "none"}, "notes_on_the_results": {"notes": ["The shift to HSE06's gap, of 1.30 eV, is probably set by d or f levels. It would then be false for the other transitions, and this spectrum far from the real one.", "Every transition is moved up by 1.30 eV, which makes the least direct gap 2.24 eV, as in HSE06. The band gap in HSE06 is 1.28 eV, and without phonons nothing is absorbed between the two.", "The transition across r²SCAN+rVV10's least direct gap, at a point near k = (0.24, 0.53, 0.04), is forbidden or nearly so: its Kane energy 2|p|²/m is under 0.01 eV. The first transition at that point whose mean Kane energy is 1 eV or more lies 1.18 eV higher.", "Direct absorption that is under 1 per μm, but can still matter in a thick piece, begins at the least direct gap of 2.24 eV.", "Some polarisation reaches 1 per μm at 2.54 eV, and at 2.90 eV all of them do, a spread of 0.35 eV. By axis, it is first reached at 2.68 eV along a, 2.85 eV along b and 2.54 eV along c. In between, the strongest absorption falls back to 1.2 per μm, at 2.71 eV.", "Up to 9 eV, the mean ε₂, smoothed by 0.1 eV, has 5 peaks, of which the lowest in energy and the most prominent are 9.3 at 3.1 eV, 9.2 at 3.5 eV, 6.2 at 6.2 eV and 6.0 at 7.5 eV.", "The mean index rises by 0.3655 from 656 to 486 nm, for an Abbe number of 4.7, which doesn't count, since the crystal absorbs at or near those wavelengths.", "Sunlight (AM1.5G) offers 36.3 mA/cm² above the band gap of 1.28 eV, of which a film 500 nm thick on a mirror, with no reflection at its front, absorbs 5.2 by direct transitions. With only the radiative loss of a perfect absorber with that gap, a film's efficiency would be 4.5%. With so indirect a gap a real film also absorbs with a phonon's help, as silicon does, and could be far more efficient. That is as uncertain as the absorption near the edge.", "The shift exceeds the gap that it corrects, so the strength of the absorption near the edge is uncertain. If p, d or f levels of Te form a band edge, spin–orbit coupling mixes them, which can brighten a weak or forbidden transition, though not one that parity forbids, and can shrink the spread between polarisations.", "Spin–orbit coupling, which is left out, narrows the least direct gap by 0.05 eV, and may move the onsets by as much.", "The remaining notes are on the crystal's structure and ground state.", "Learned potentials relaxed some other structures of this formula and put them higher, and DFT didn't calculate them, so one may still be lower."], "on_the_method": {"known_error": "In our test on pyrite, in which so large a shift was set by d levels, this method put the edge of absorption over 1 eV too high."}}, "run_times": {"this_property": ["HSE06 single point with band energies (5 atoms, 135 k-points, bands at 9 k-points): 35 s on 16 vCPUs (Intel Xeon).", "r²SCAN+rVV10 single point with independent-particle optics (5 atoms, 288 k-points, 144-point k-mesh for the optics, 67 bands, k·p interpolation between the k-points): 63 s on 4 vCPUs (Intel Xeon).", "r²SCAN+rVV10 single point with independent-particle optics (5 atoms, 288 k-points, 1 k-point for the optics, 14 empty bands): 23 s on 4 vCPUs (Intel Xeon).", "Together these used 15 vCPU-minutes."]}}